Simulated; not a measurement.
{"formula": "AgV6O15", "space_group": "P-1", "property": "magnetic ground state among collinear orders", "method": {"name": "r²SCAN+U (U = 1 eV on V)", "program": "dft", "known_error": "On oxides and halides with a U in our tests, it told rightly whether a magnet has a net moment or is an antiferromagnet in 158 of 184, missed measured ordered moments by 0.3 μB on average, and gave an order to 10 of 11 that really have none. Its competing phases and elements may have used any of our builds. Put on one zero, their energies agreed within 0.13 meV per atom in nine of ten, but about one magnetic run in fifty ended in another state."}, "notes": ["The moments are spins alone, and a site's is that within a sphere whose radius is about 0.4 of its atom's shortest bond.", "A label such as V1 counts that element's sites, in the structure's order.", "The polarisation is averaged over about 0.1 eV."], "caution": "Some of these results are doubtful; see the notes after them.", "values": {"magnetic_order": "ferromagnetic", "kind_of_order_is_decided_in_this_method": false, "net_moment_μB_per_formula_unit": 1.0, "magnetisation_T": 0.045, "site_moments_μB": {"V1": 0.24, "V2": 0.1, "V3": 0.17, "V4": 0.16, "V5": 0.1, "V6": 0.2, "O1": -0.05, "O4": -0.04, "O6": -0.04, "O7": -0.03, "O8": -0.06, "O10": -0.04, "O12": -0.04, "O15": -0.04}, "spin_polarisation_at_fermi_level_percent": 100, "whole_band_gap_of_the_insulating_spin_eV": 1.85, "list_of_orders": [{"order": "parallel spins", "energy_meV_per_magnetic_atom": 0}, {"order": "spins opposed in none of the V1–V4 pairs at 3.12 Å, none of the V1–V1 pairs at 3.32 Å, none of the V6–V6 pairs at 6.01 Å and all of the V3–V3 pairs at 7.54 Å", "energy_meV_per_magnetic_atom": 0.1}, {"order": "spins opposed in half of the V1–V4 pairs at 3.12 Å, all of the V1–V1 pairs at 3.32 Å, all of the V6–V6 pairs at 6.01 Å and none of the V3–V3 pairs at 7.54 Å", "energy_meV_per_magnetic_atom": 1.0}]}, "structure": {"cell": {"a": 7.174, "b": 7.91, "c": 10.066, "alpha": 70.26, "beta": 90.02, "gamma": 76.86}, "sites": [["Ag", "2i", 0.2495, 0.0021, 0.4031], ["V", "2i", 0.079, 0.6773, 0.896], ["V", "2i", 0.1052, 0.5781, 0.5887], ["V", "2i", 0.1914, 0.2351, 0.8804], ["V", "2i", 0.3079, 0.7685, 0.1156], ["V", "2i", 0.394, 0.4233, 0.4099], ["V", "2i", 0.4183, 0.3206, 0.1052], ["O", "2i", 0.0146, 0.876, 0.7763], ["O", "2i", 0.0491, 0.7993, 0.5247], ["O", "2i", 0.0666, 0.7322, 0.0746], ["O", "2i", 0.1179, 0.5285, 0.776], ["O", "2i", 0.1285, 0.4859, 0.426], ["O", "2i", 0.1575, 0.3758, 0.0546], ["O", "2i", 0.1957, 0.2191, 0.7277], ["O", "2i", 0.2501, 1.0003, 0.0011], ["O", "2i", 0.3058, 0.7784, 0.2723], ["O", "2i", 0.3418, 0.6371, 0.9403], ["O", "2i", 0.3706, 0.5173, 0.5724], ["O", "2i", 0.3826, 0.47, 0.2231], ["O", "2i", 0.4327, 0.2681, 0.9253], ["O", "2i", 0.4489, 0.202, 0.4748], ["O", "2i", 0.4546, 0.1215, 0.2238]], "relaxed_in": "r²SCAN+U (U = 1 eV on V)", "starting_structure": "a calculated one from the Materials Project"}, "ground_state": {"method": "r²SCAN+U", "program": "dft", "energy_above_hull_meV_per_atom": 4}, "notes_on_the_results": {"notes": ["By their coarse meshes of k-points, the list's energies can be several meV off.", "The magnetic order is undecided, since the lowest states are too close to rank with confidence. One of them has a net moment of 0.4 μB per formula unit, and the values are for another. The pairs that O bridges at over 140° are V–O–V at 3.55 to 3.61 Å (144 to 179°).", "This is the lowest state found from 16 collinear starts. The list's distances and energies, per magnetic atom, are from rougher runs with fewer k-points, on the structure relaxed from parallel spins. The list leaves out further states, from +6.1 up. The atoms that count as magnetic here are 2/3 of the V.", "The electrons with a U may settle in several states, and this is the lowest that a search found in this cell.", "The ground state's Fermi level lies about 0.5 eV above a gap of about 0.8 eV, with 2 electrons between them for every 44 atoms. It is a half-metal, with its gap in the minority spin.", "The crystal comes out as a metal with its U, which suits insulators: a U favours moments, and an order of charges or orbitals that would open a gap can be missed."]}}